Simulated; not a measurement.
{"formula": "RbH2PO2", "space_group": "Pnma", "property": "lattice thermal conductivity", "of": {"temperature_K": 600}, "method": {"name": "the phonons' Boltzmann equation with three-phonon, four-phonon and isotope scattering, and wave-like tunnelling between branches, on forces from r²SCAN", "program": "The DFT code, phono3py 4.13 and FourPhonon 1.3, with our own scripts for the force constants", "known_error": "In our tests near 300 K, some in PBEsol, crystals that were too anharmonic for this method or had imaginary modes came out at 0.3 to 4 times the measured value."}, "notes": ["Wavevectors q are in the reciprocal axes of the conventional cell.", "The remaining notes are on the crystal's structure and ground state.", "The gap in r²SCAN is typically 20 to 30% too narrow, by our tests."], "caution": "Some of these results are doubtful; see the notes after them.", "structure": {"cell": {"a": 7.887, "b": 6.444, "c": 7.528}, "sites": [["Rb", "4c", 0.1293, 0.25, 0.1394], ["H", "4c", -0.0177, 0.25, 0.5547], ["H", "4c", 0.2613, 0.25, 0.5509], ["P", "4c", 0.1232, 0.25, 0.6725], ["O", "8d", 0.1251, 0.0492, 0.7746]], "relaxed_in": "r²SCAN", "starting_structure": "a measured one from the Crystallography Open Database"}, "values": {"conductivity_W_per_m_K": null}, "ground_state": {"method": "r²SCAN", "program": "dft", "energy_above_hull_meV_per_atom": 37, "magnetic_order": "none"}, "notes_on_the_results": {"notes": ["The conductivity isn't settled, since the calculation gives its phonons a mean width of 82.9% of their frequencies, counting none as over 100%, which is too wide for the method, whose limit is 8%. That width may be the method's error, since the crystal has stiff bonds, with phonons up to 2352 cm⁻¹, and where such bonds swing, as in a molecular ion, this method can overstate four-phonon scattering. Without four-phonon scattering, whose calculated rates are unsure once they are so high, the mean width would be 7.5%. The fitted force constants give no imaginary phonon.", "The solution itself came to 3.38 W/(m K), as a mean over directions. That and the figures below may be far off, and count as no values. In our tests, crystals that were too anharmonic mostly came out at 0.4 to 0.9 times their measured conductivities, but CuI at 4 times. The force constants were fitted to the forces in 58 randomly displaced supercells, with Born charges found by perturbation theory with r²SCAN.", "By direction, the solution came to 3.64 W/(m K) along a, 3.33 along b and 3.18 along c.", "The heat capacity is 1.99 MJ/(m³ K). In displacements as large as classical thermal motion's, the cubic forces are 24% of the harmonic ones. The strongest bonds set that figure, which says little of a loosely held atom. Over all the modes, most of which carry little heat, the phonons' widths are on average 82.9% of their frequencies, and would be 7.5% without four-phonon scattering. Four-phonon collisions make 81% of the scattering of those that carry the heat.", "Half of the heat is carried by phonons below 23 cm⁻¹, and nine tenths below 63, in a spectrum that reaches 2352 and whose widest gap runs from 1254 to 2309. Half is carried by free paths of over 0.82 nm, in modes that hold 0.25% of the heat capacity. Half is carried by phonons that are faster than 1.5 km/s, and half by those that live longer than 0.58 ps. These medians follow whichever modes still carry the heat, so more scattering can raise them.", "By frequency, in steps of 50 cm⁻¹ from zero, the shares of the heat are 86, 7, 1, 0, 0, 0, 0, 0, 0 and 4%, with 2% above 500. By branch, counted from the lowest at each wavevector, the first 6 carry 25, 23, 32, 4, 3 and 1%, and the other 66 together 13%.", "These are the 8 modes with the largest shares of the heat on this mesh of 245 wavevectors, each with its number of equivalent wavevectors, its frequency, speed and lifetime, and their joint share: branch 3 at q = (1/5, 0, 0), ×2, 23 cm⁻¹, 2.5 km/s, 1.9 ps, 10.3%; branch 3 at q = (0, 0, 1/7), ×2, 18 cm⁻¹, 2.7 km/s, 2.2 ps, 9.5%; branch 2 at q = (0, 0, 1/7), ×2, 10 cm⁻¹, 1.6 km/s, 4.7 ps, 6.6%; branch 1 at q = (1/5, 0, 0), ×2, 11 cm⁻¹, 1.3 km/s, 3.7 ps, 5.2%; branch 3 at q = (1/5, 0, 1/7), ×4, 27 cm⁻¹, 2.4 km/s, 0.67 ps, 5.2%; branch 2 at q = (0, 1/7, 0), ×2, 11 cm⁻¹, 1.5 km/s, 2.0 ps, 3.3%; branch 1 at q = (2/5, 1/7, 1/7), ×8, 27 cm⁻¹, 1.3 km/s, 0.73 ps, 2.4%; branch 1 at q = (2/5, 0, 0), ×2, 21 cm⁻¹, 1.3 km/s, 2.8 ps, 2.3%. The modes nearest Γ also stand for the longer waves that the mesh misses, so their shares, and those of the lowest frequencies, depend on the mesh. The four-phonon rates are sampled at random, so the lifetime and share of a mode that is scattered mostly that way can be far off.", "It would be 16% higher without four-phonon scattering, the same with one isotope of each element, and the same by relaxation times, which treat every collision as resisting the flow. Tunnelling between modes gives 99% of it, or 3.4 W/(m K), which is left out of the shares of the heat above. In grains of 100 nm, whose walls scatter every phonon, it is 3.38 W/(m K), or 100% as much. That includes 3.4 W/(m K) of tunnelling, which was calculated again with the walls' scattering added to the modes' widths. Of the heat in those grains, tunnelling aside, half is carried below 24 cm⁻¹ and nine tenths below 63, and the lowest three branches carry 78%. With tunnelling, the conductivity within such a grain is 3.64 W/(m K) along a, 3.33 along b and 3.18 along c. Tunnelling isn't calculated again for the mean values without four-phonon scattering and with one isotope of each element, but is held at 3.4 W/(m K).", "By the fitted force constants, the lowest optical mode at Γ is 38 cm⁻¹, with 43% of its kinetic energy on Rb, 30% on P and 24% on O; and the lowest mode of the waves that double the cell, at q = (1/2, 0, 0), is 27 cm⁻¹, moving the atoms mostly along c, with 59% of its kinetic energy on Rb, 20% on O and 19% on P. Under 40 cm⁻¹ the fit can be off by tens of cm⁻¹, and can hide a weak instability. A mode can be low because its atoms are heavy, so these shares needn't show which atom is held most loosely.", "At 600 K its phonons are strongly damped. Heat then also shifts their frequencies, which is left out, and can change the value by a third or more. The widths and the four-phonon share may be too high, and the conductivity too low, since the crystal has stiff bonds, with phonons up to 2352 cm⁻¹, and where such bonds swing, as in a molecular ion, this method can overstate four-phonon scattering. Hydrogen's zero-point motion is large, and its effect on the force constants is left out. In our test, r²SCAN gave LiH 1.5 times its measured conductivity, and NaH 3 times a pressed pellet's.", "A separate calculation of its harmonic spectrum, by frozen waves, found no imaginary mode at its own wavevectors."]}, "run_times": {"this_property": ["Drawing of randomly displaced supercells: 2 s on 4 vCPUs (Intel Xeon).", "r²SCAN single point, 62 runs: from 5 s (96 atoms, 2 k-points) to 25 s (120 atoms, 2×2×2 k-mesh) on 16 vCPUs, summing to 11 min.", "r²SCAN DFPT permittivity and Born charges with their ground state (24 atoms, 36 k-points, further k-points of its own for the field's response): 16 s on 16 vCPUs (AMD EPYC).", "phono3py and FourPhonon, phonon Boltzmann transport with three-phonon scattering and randomly sampled four-phonon processes, after a fit of force constants to given forces (24 atoms, 245 three-phonon q-points): 5.0 min on 16 vCPUs (AMD EPYC).", "Together these used 4.4 vCPU-hours."]}}